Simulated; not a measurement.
{"formula": "Ba4MgGe2N6", "space_group": "Fddd", "property": "relaxed structure and formation energy", "method": {"name": "r²SCAN", "program": "dft", "known_error": "On compounds other than oxides and halides in our tests, it missed measured formation enthalpies by 0.06 eV per atom and volumes by 1.6% on average. Its competing phases and elements may have used any of our builds. Put on one zero, their energies agreed within 0.13 meV per atom in nine of ten, but about one magnetic run in fifty ended in another state."}, "notes": ["A learned potential took the relaxation's first steps, and DFT finished it. No distortion of lower symmetry was looked for, except any that an order of spins or orbitals brings, so the crystal may be unstable against one.", "The hull is built from a list of measured and predicted phases of these elements, in the same method. Most of those were relaxed by a learned potential and then loosely by DFT, which in a few left the potential's cell as it was.", "A label such as Ba1 counts that element's sites, in the structure's order.", "The formation energy is relative to bcc Ba, hcp Mg, diamond Ge and N₂ molecules.", "Our list of phases has no other structure of this formula, so none was compared.", "The gap in r²SCAN is typically 20 to 30% too narrow, by our tests."], "values": {"formation_energy_eV_per_atom": -0.751, "energy_above_hull_meV_per_atom": 0, "cohesive_energy_eV_per_atom": 4.32, "band_gap_eV": 2.25, "gap_is_direct": false, "least_direct_gap_eV": 2.31, "density_g_per_cm3": 5.54, "volume_Å3_per_atom": 18.51, "magnetic_order": "none", "dimensions_of_bonding": 3, "is_polar": false, "nearest_neighbours_Å": {"Ge–N": 1.84, "Mg–N": 2.2, "Ba–N": 2.61}, "neighbours": {"Ba1": "6 N (2 at 2.61, 2 at 2.96 and 2 at 3.01 Å, the nearest two 78° apart)", "Ba2": "8 N at 2.86 to 3.39 Å and 2 Ge at 3.36 Å", "Mg": "4 N at 2.20 Å [MgN₄ square, angles 84 to 97°]", "Ge": "4 N (2 at 1.84 and 2 at 1.94 Å) and 1 Ge at 2.66 Å [GeN₄ tetrahedron, angles 93 to 117°]", "N1": "2 Ge at 1.94 Å (87° apart) and 6 Ba (2 at 3.01, 2 at 3.26 and 2 at 3.39 Å)", "N2": "1 Ge at 1.84 Å, 1 Mg at 2.20 Å and 4 Ba at 2.61 to 2.96 Å"}, "shortest_distances_of_other_pairs_Å": {"Mg–Ge": 2.76, "Ba–Mg": 3.49, "Ba–Ba": 3.64}, "lowest_mixture_of_other_formulas": [{"formula": "Ba3MgGeN4", "space_group": "Pnna", "share_of_atoms": 0.692, "formation_energy_eV_per_atom": -0.776, "structure_is_from": "the Materials Project"}, {"formula": "BaGeN2", "space_group": "Cmce", "share_of_atoms": 0.308, "formation_energy_eV_per_atom": -0.687, "structure_is_by_analogy": true}], "energy_above_that_mixture_meV_per_atom": -2}, "structure": {"origin_choice": 2, "cell": {"a": 8.175, "b": 11.362, "c": 20.719}, "sites": [["Ba", "16g", 0.125, 0.125, 0.2936], ["Ba", "16g", 0.125, 0.125, 0.4761], ["Mg", "8a", 0.125, 0.125, 0.125], ["Ge", "16e", 0.4624, 0.125, 0.125], ["N", "16f", 0.125, 0.5011, 0.125], ["N", "32h", 0.0759, 0.3677, 0.4457]], "relaxed_in": "r²SCAN", "before_relaxation": {"source": "a guess, made by putting other elements into another crystal's structure, and relaxing or resizing it with learned potentials", "space_group": "Fddd", "origin_choice": 2, "cell": {"a": 8.153, "b": 11.34, "c": 20.675}, "sites": [["Ba", "16g", 0.125, 0.125, 0.2937], ["Ba", "16g", 0.125, 0.125, 0.4764], ["Mg", "8a", 0.125, 0.125, 0.125], ["Ge", "16e", 0.4625, 0.125, 0.125], ["N", "16f", 0.125, 0.5004, 0.125], ["N", "32h", 0.0759, 0.3674, 0.4458]]}}, "notes_on_the_results": {"notes": ["Through its 6 N, Ba1 shares faces with 2 Ba, edges with 5 Ba, 1 Mg and 2 Ge, and corners with 6 Ba (Ba–N–Ba 123 to 157°), 2 Mg and 4 Ge. Through its 8 N, Ba2 shares faces with 4 Ba and 2 Ge, edges with 4 Ba and 2 Ge, and corners with 10 Ba, 4 Mg and 2 Ge. Through its 4 N, Mg shares edges with 2 Ba and 2 Ge, and corners with 12 Ba. Through its 4 N, Ge shares faces with 2 Ba, edges with 4 Ba, 1 Mg and 1 Ge, and corners with 6 Ba.", "The relaxed crystal is itself among the listed phases, one built by analogy with a form of Ba₄MgSi₂N₆.", "No moments survive from a start with parallel spins.", "The band gap is indirect, from a point near k = (0.51, 0, 0.54) to Γ. The least direct gap lies at Γ. Here k is in the reciprocal axes of the conventional cell."]}, "run_times": {"relaxation_and_ground_state": ["The learned potential PET-MAD, first guess at the structure, which DFT may not use (26 atoms): 18 s on 4 vCPUs (AMD EPYC).", "r²SCAN single point (26 atoms, 24 k-points, spin-polarised): 32 s on 4 vCPUs (AMD EPYC).", "r²SCAN single point (26 atoms, 96 k-points): 17 s on 16 vCPUs (AMD EPYC).", "r²SCAN relaxation (26 atoms, 24 k-points, 5 steps): 12 s on 16 vCPUs (AMD EPYC).", "r²SCAN single point with band energies, 2 runs (26 atoms, 24 k-points): 9 s (bands at 14 k-points) and 17 s (bands at 44 k-points) on 16 vCPUs (AMD EPYC).", "r²SCAN single point with band energies (26 atoms, 24 k-points, bands at 10 k-points): 28 s on 4 vCPUs (AMD EPYC).", "Together these used 20 vCPU-minutes."]}}